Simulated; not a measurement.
{"formula": "Y2Mn2O7", "space_group": "Fd-3m", "property": "barrier to an atom's migration", "of": {"atom": "O", "mechanism": "interstitial", "path": "the easiest"}, "method": {"name": "r²SCAN+U (U = 1.7 eV on Mn) in a supercell, on paths from nudged elastic bands in the learned potential PET-OMat", "program": "The DFT code, with UPET 0.3.1 and ASE 3.30 for the paths", "known_error": "For insulators' own interstitials we have compared only four barriers with measurements, and plain r²SCAN was 0.2 to 0.4 eV too low for F in three fluorites, and 0.06 for Ag in AgBr; the highest of those barriers is about 1.0 eV; none of those tests was on a magnet."}, "notes": ["The barrier is the least energy, above the lowest form of one isolated interstitial, at which the hops that were found join into an endless path. The energy to make the interstitial, its binding to other defects, and zero-point motion are left out.", "The supercell has 88 atoms and repeats every 9.9 Å, with the crystal's lattice held. The supercell is neutral, but its interstitial may pass charge to the crystal's bands, and a real one may be charged.", "Each energy has its own size correction, for the strain between the defect and its periodic copies, which the potential finds in a cell of 176 atoms.", "The search follows a limited number of forms and hops, and can miss a lower path.", "Fixed settings of the search for hops, unless a run says otherwise: BFGS relaxes the defect's forms to 0.015 eV/Å or for 150 steps, whichever comes first. Each hop is first relaxed halfway along, in up to 5 of the roomiest ways past the atoms in between. Only hops that may bear on a barrier, and a few more, get a band, by one of those ways. Another way gets one only if its middle lies below that band's top, so a lower way can be missed. A band starts with 5 to 9 images between its ends, and has springs of 1 eV/Å² and the improved tangent. FIRE moves it to 0.3 eV/Å or for 25 steps, and then, with its top image climbing and looser limits for the others, to 0.04 eV/Å or for 80 steps. A band that passes a resting place is split there. A top image that hasn't settled is then moved on its own, by BFGS. A hop is given up if its ends relax to other places, if over 0.12 eV/Å is left on its top image, or if an atom jumps over 2.2 Å between images. In a larger cell BFGS relaxes each form and saddle to 0.01 eV/Å or for 110 steps, with a saddle kept from moving along its unstable mode, or along its band if none is found. It counts as lost there if its fastest atom's distance to one of its 4 nearest neighbours changes by over 0.3 Å. Any band still running 120 minutes into the search is stopped, and so is any relaxation at 180 minutes.", "Fixed settings of the denser bands in PET-OMat: up to 12 hops that still have no saddle, and may decide the easiest path or the barrier that was asked for, get such bands from two starts, and keep the lower. Those have 7 to 35 images between their ends, whatever number the run has set, and springs of 5 eV/Å². FIRE moves them whole for up to 250 steps, and only then do their top images climb, by BFGS. They are given up 220 minutes into the search, and in this potential the search's other two limits on time are 180 minutes longer than usual.", "Fixed settings of DFT's correction of a hop: it takes up to 10 quasi-Newton steps, which start from the potential's force constants and move no atom over 0.2 Å. They end once the next is predicted to change the energy by under 0.02 eV, or 0.06 after the last that is allowed, and that change is added. A saddle whose first forces reach 0.15 eV/Å (rms) is also tested by a step off it, if any step is left.", "The remaining notes are on the crystal's structure and ground state.", "In our tests on oxides, the gap in r²SCAN with a U missed measured ones by 0.5 eV on average, and was about as often too wide as too narrow.", "r²SCAN+U can choose the wrong magnetic order, or give one to a crystal that really has none."], "caution": "Some of these results are doubtful; see the notes after them.", "values": {"barrier_eV": 1.01, "path_crosses_the_crystal": "in all three directions", "hops_calculated_in_DFT": [{"between": "form C and form D", "length_Å": 0.78, "direction": "along ⟨110⟩", "saddle_above_the_lowest_form_eV": 0.83}, {"between": "form C and form C", "atoms_move_by_Å": [1.32, 1.32], "saddle_above_the_lowest_form_eV": 1.01}, {"between": "form B and form B", "length_Å": 1.93, "saddle_above_the_lowest_form_eV": 1.37}], "energy_above_the_lowest_form_eV": {"form B": 0.0, "form A": 0.03}, "neighbours_of_the_atom_that_moves_farthest": {"at_the_limiting_saddle": "3 Y at 2.15 Å and 1 O at 1.47 Å", "nearest_other_atom_there": "O at 2.60 Å", "nearest_Y_there_had_they_not_moved": "2.00 to 2.05 Å"}, "size_correction_in_the_barrier_eV": 0.06, "by_the_learned_potential_alone": {"barrier_eV": 0.86, "energies_along_the_limiting_hop_without_size_correction_eV": [0.15, 0.4, 0.73, 0.84, 0.73, 0.4, 0.17], "limiting_hop_bows_by_Å": 0.0}}, "structure": {"origin_choice": 2, "cell": {"a": 9.915}, "sites": [["Y", "16c", 0, 0, 0], ["Mn", "16d", 0.5, 0.5, 0.5], ["O", "8a", 0.125, 0.125, 0.125], ["O", "48f", 0.4218, 0.125, 0.125]], "relaxed_in": "r²SCAN+U (U = 1.7 eV on Mn)", "starting_structure": "a measured one from the Crystallography Open Database"}, "ground_state": {"method": "r²SCAN+U", "program": "dft", "energy_above_hull_meV_per_atom": 0, "magnetic_order": "ferromagnetic"}, "notes_on_the_results": {"notes": ["The potential's own figures, the hops' lengths, the neighbours at the saddle and the size corrections come from structures that the learned potential PET-OMat relaxed and DFT didn't. The potential was trained on PBE.", "As the potential relaxes it, without DFT, the interstitial can rest in several forms. Form A is at (0.12, 0.12, 0.33), with 2 Y at 2.15 Å and 1 O at 1.40 Å. Form B, which is 0.04 eV higher, is at (0.06, 0.42, 0.14), with 1 Mn at 1.85 Å and 1 O at 1.41 Å. Form C, which is 0.18 eV higher, is at (0.05, 0.05, 0.20), with 3 Y at 2.19 Å and 1 O at 1.47 Å. Form D, which is 0.34 eV higher, is at (0.01, 0.24, 0.45), with 3 Y at 2.18 to 2.45 Å, 1 O at 1.46 Å and 1 more O at 2.18 Å.", "The potential's figures are counted from its own lowest form, which it puts 0.04 eV below the one that is lowest in r²SCAN+U.", "For the limiting saddle and 1 of the other saddles, DFT's energy is that of a structure which the potential relaxed and DFT didn't, since DFT's forces on it were already small. The path also needs 2 other kinds of hop, with lower saddles, which this calculation left to the potential.", "The supercell's net moment is 48.0 μB with the interstitial at rest, and 48.0 at the saddle. Each was started from one pattern of spins, and other states of the spins or orbitals, which weren't searched, could shift the barrier.", "On the potential's interstitial and saddle, r²SCAN+U found forces of 0.09 eV/Å (rms). Relaxing the interstitial in r²SCAN+U moved atoms by up to 0.09 Å. That took 1 step for the interstitial.", "Of 27 candidate hops, the potential has a finished band for 17. The search dropped 8 of the 27 beforehand, for lying over about 5 eV halfway or for sliding to another resting place. With no correction for the cell's size, it has the limiting hop's top at 0.84 eV. The lowest hops that this calculation left to the potential are one from form B to form A, of 0.86 Å along ⟨100⟩, with its top at 0.31 eV; one from form B to form D, of 1.67 Å, at 0.52 eV; one from form B to form B, of 2.47 Å, at 1.33 eV. Those with no finished band include one from form B to form B, of 0.70 Å, whose roughly relaxed middle lies at 0.07 eV.", "For such a defect a potential can be much farther from DFT than for a simple ion in a salt. To the potential this lattice is squeezed, with a mean pressure of 6.1 GPa, which can shift its own values. PET-OMat learned the oxides and fluorides of Mn with a Hubbard U. PET-OMat takes no spins as input, and learned mostly from parallel ones.", "In the supercell the potential has 0.84 eV for the saddle that limits its own easiest path, and on the same structures, with no atom moved, a second potential, MACE-MPA-0, has 0.46 eV."]}, "run_times": {"this_property": ["The learned potential PET-OMat, relaxations and nudged elastic bands for an interstitial's hops, then single points of the smaller cell in MACE-MPA-0 (89 atoms, at least 17 paths, minima and saddles relaxed again with 177 atoms): 3.3 h on 16 vCPUs (AMD EPYC).", "The learned potential PET-OMat, finite-difference Hessian to precondition DFT's steps, 5 runs (89 atoms): 48 to 64 s each on 4 vCPUs, summing to 4.6 min.", "r²SCAN+U single point, 9 runs (89 atoms, 1 k-point, spin-polarised): 30 s to 1.7 min each on 4 vCPUs, summing to 12 min.", "Together these used 53 vCPU-hours."]}}